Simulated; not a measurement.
{"formula": "CuTcF7", "space_group": "C2/c", "property": "relaxed structure and formation energy", "method": {"name": "r²SCAN+U (U = 3 eV on Cu)", "program": "dft", "known_error": "On oxides, oxysalts and halides of mono- and divalent Cu in our tests, each left out of the fit of its elements' energies, it missed measured formation enthalpies by 0.02 eV per atom on average. Its competing phases and elements may have used any of our builds. Put on one zero, their energies agreed within 0.13 meV per atom in nine of ten, but about one magnetic run in fifty ended in another state."}, "notes": ["A learned potential took the relaxation's first steps, and DFT finished it. No distortion of lower symmetry was looked for, except any that an order of spins or orbitals brings, so the crystal may be unstable against one.", "The hull is built from a list of measured and predicted phases of these elements, in the same method. Most of those were relaxed by a learned potential and then loosely by DFT, which in a few left the potential's cell as it was.", "The energies of the metals with a U, and of O₂, F₂ and Cl₂, each have a shift that is fitted to measured formation enthalpies.", "The density takes Tc's mass number as 98.", "A label such as F1 counts that element's sites, in the structure's order.", "The formation energy is relative to Cu's fitted energy, hcp Tc and F₂'s fitted energy.", "Technetium has no stable isotope, so this crystal is radioactive.", "r²SCAN+U can choose the wrong magnetic order, or give one to a crystal that really has none.", "With a U, an order of the d orbitals can distort a crystal far more than it really does."], "caution": "Some of these results are doubtful; see the notes after them.", "structure": {"cell": {"a": 12.969, "b": 6.918, "c": 7.091, "beta": 119.91}, "sites": [["Cu", "4a", 0, 0, 0], ["Tc", "4c", 0.25, 0.25, 0], ["F", "4e", 0, 0.079, 0.25], ["F", "8f", 0.1212, 0.204, 0.0587], ["F", "8f", 0.1439, 0.2147, 0.7036], ["F", "8f", 0.2167, 0.4908, 0.4715]], "relaxed_in": "r²SCAN+U (U = 3 eV on Cu)", "before_relaxation": {"source": "a guess, made by putting other elements into another crystal's structure, and relaxing or resizing it with learned potentials", "space_group": "Imma", "cell": {"a": 7.079, "b": 11.207, "c": 6.594}, "sites": [["Cu", "4c", 0.25, 0.25, 0.25], ["Tc", "4a", 0, 0, 0], ["F", "4e", 0, 0.25, 0.331], ["F", "8h", 0, 0.0247, 0.7279], ["F", "16j", 0.1906, 0.1177, 0.0317]]}}, "values": {"formation_energy_eV_per_atom": -2.157, "energy_above_hull_meV_per_atom": 3, "band_gap_eV": 0.67, "gap_is_direct": false, "least_direct_gap_eV": 0.68, "density_g_per_cm3": 3.55, "volume_Å3_per_atom": 15.32, "magnetic_order": "antiferromagnetic", "kind_of_order_is_decided_in_this_method": true, "net_moment_μB_per_formula_unit": 0.0, "dimensions_of_bonding": 3, "is_polar": false, "nearest_neighbours_Å": {"Tc–F": 1.83, "Cu–F": 1.86}, "neighbours": {"Cu": "6 F (2 at 1.86, 2 at 2.00 and 2 at 2.26 Å) [CuF₆ octahedron, uneven bonds]", "Tc": "6 F (2 at 1.83, 2 at 1.87 and 2 at 1.94 Å) [TcF₆ octahedron]", "F1": "2 Cu at 1.86 Å (146° apart)", "F2": "1 Tc at 1.94 Å and 1 Cu at 2.00 Å (Tc–F–Cu 138°)", "F3": "1 Tc at 1.87 Å and 1 Cu at 2.26 Å (Tc–F–Cu 136°)", "F4": "1 Tc at 1.83 Å"}, "shortest_distances_of_other_pairs_Å": {"Cu–Cu": 3.55, "Cu–Tc": 3.67}, "lowest_mixture_of_other_formulas": [{"formula": "CuTcF6", "space_group": "P-1", "share_of_atoms": 0.444, "formation_energy_eV_per_atom": -2.251, "structure_is_from": "OQMD"}, {"formula": "TcF6", "space_group": "Pnma", "share_of_atoms": 0.389, "formation_energy_eV_per_atom": -2.176, "structure_is_from": "the Materials Project"}, {"formula": "CuF2", "space_group": "P2_1/c", "share_of_atoms": 0.167, "formation_energy_eV_per_atom": -1.878, "structure_is_from": "the Materials Project"}], "energy_above_that_mixture_meV_per_atom": 3}, "notes_on_the_results": {"notes": ["The crystal's relaxation began in space group Imma with 18 atoms in the primitive cell, and didn't keep that symmetry.", "Through its 6 F, Cu shares corners with 2 Cu (Cu–F–Cu 146°) and 4 Tc. Through its 6 F, Tc shares corners with 4 Cu.", "No other structure of this formula was found to lie lower.", "Occupations of the d shells' natural orbitals, out of 1 for each spin, with U = 3 eV on Cu: Cu, majority 0.99 × 4, 0.98 and minority 1.00 × 2, 0.99 × 2, 0.21.", "The electrons with a U may settle in several states, and this is the lowest that a search found in this cell. The orbitals with a U have less symmetry than the starting structure, and the atoms were free to follow.", "The band gap is indirect, from the zone-boundary point k = (0, 0, 0.5) to the zone-boundary point k = (0.5, 0.5, −0.5). The least direct gap lies at the zone-boundary point k = (0, 0, 0.5). Here k is in the reciprocal axes of the conventional cell.", "The crystal has moments on Tc, which has no U, and in our tests on such compounds the gap in r²SCAN+U was typically a third of HSE06's."]}, "run_times": {"relaxation_and_ground_state": ["The learned potential PET-MAD, first guess at the structure, which DFT may not use (18 atoms): 14 s on 4 vCPUs (AMD EPYC).", "r²SCAN+U single point, 10 runs (18 atoms): from 17 s (48 k-points, light settings) to 44 s (32 k-points, spin-polarised) on 4 vCPUs (Intel Xeon), summing to 4.9 min.", "r²SCAN+U single point, 16 runs (spin-polarised): from 15 s (18 atoms, 48 k-points, light settings) to 59 s (18 atoms, 144 k-points) on 16 vCPUs, summing to 7.2 min.", "r²SCAN+U search for the lowest filling of the orbitals, 3 runs (18 atoms, 16 k-points, spin-polarised, light settings): 62 s to 7.2 min each on 4 vCPUs (Intel Xeon), summing to 13 min.", "r²SCAN+U relaxation, 4 runs (18 atoms, spin-polarised): from 11 s (72 k-points, 2 steps) to 2.2 min (144 k-points, 10 steps) on 16 vCPUs, summing to 3.5 min.", "r²SCAN+U single point with band energies, 2 runs (18 atoms, 144 k-points, spin-polarised): 37 s (bands at 96 k-points) and 50 s (bands at 253 k-points) on 16 vCPUs (Intel Xeon).", "Together these used 4.5 vCPU-hours."]}}